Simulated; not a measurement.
{"formula": "Sc2MnNi9", "space_group": "P4/mmm", "property": "plasma frequency and Fermi velocity", "method": {"name": "r²SCAN", "program": "The DFT code and BoltzTraP2 26.3.1", "known_error": "In our tests on 28 metals, its plasma frequencies missed the measured ones by 13% in the median and were mostly too high, most of all in the magnets Fe and FeSn, at 1.7 and 2.6 times the measured."}, "notes": ["BoltzTraP2 interpolated the bands from 889 irreducible k-points. The sums over the Fermi surface are at 300 K, without spin–orbit coupling. The plasma frequency is Drude's, unscreened. All electrons are taken to have one mean free path λ, which isn't calculated. Correlations that make electrons heavier are left out.", "These are the figures of the magnetic order that is given, and can change much with that order.", "The remaining notes are on the crystal's structure and ground state.", "r²SCAN can give a metal moments that are too large, or that the real one lacks, and can choose the wrong order."], "structure": {"cell": {"a": 3.638, "c": 10.887}, "sites": [["Sc", "2g", 0, 0, 0.3298], ["Mn", "1a", 0, 0, 0], ["Ni", "1c", 0.5, 0.5, 0], ["Ni", "2e", 0, 0.5, 0.5], ["Ni", "2h", 0.5, 0.5, 0.3304], ["Ni", "4i", 0, 0.5, 0.1578]], "relaxed_in": "r²SCAN", "starting_structure": "a calculated one from the Alexandria database"}, "values": {"plasma_frequency_eV": 3.87, "rms_fermi_velocity_1e5_m_per_s": 3.45, "resistivity_times_mean_free_path_1e-16_ohm_m2": 13.8, "lowest_plasma_frequency_eV": 3.02, "highest_plasma_frequency_eV": 4.23, "resistivity_times_mean_free_path_along_best_axis_1e-16_ohm_m2": 11.9, "resistivity_times_mean_free_path_along_worst_axis_1e-16_ohm_m2": 20.3, "spin_polarisation_of_current_percent": 19}, "ground_state": {"method": "r²SCAN", "program": "dft", "energy_above_hull_meV_per_atom": 42, "magnetic_order": "ferromagnetic"}, "notes_on_the_results": {"notes": ["The plasma frequency is 4.23 eV in the ab plane and 3.02 along c, with a root mean square of 3.87.", "The resistivity times λ is 11.9 × 10⁻¹⁶ Ω m² in the ab plane and 20.3 along c, with a harmonic mean of 13.8.", "The mean plasma frequency is 2.98 eV for the majority spin and 2.46 eV for the minority spin, which add in squares. In these sums the two spins have 0.13 and 0.45 states per eV and atom, with root-mean-square velocities of 5.66 and 2.49 × 10⁵ m/s. With one relaxation time, the current's spin polarisation is 19%, in favour of the majority spin."]}, "run_times": {"this_property": ["r²SCAN single point with band energies, 9 runs (12 atoms, 588 k-points, spin-polarised): from 23 s (bands at 140 k-points) to 82 s (bands at 297 k-points) on 16 vCPUs, summing to 7.0 min.", "BoltzTraP2, band interpolation and Boltzmann transport, 4 runs (12 atoms, 19 bands): from 13 s (60 irreducible k-points) to 23 s (889 irreducible k-points) on 4 vCPUs (AMD EPYC), summing to 67 s.", "Together these used 1.9 vCPU-hours."]}}